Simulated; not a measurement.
{"formula": "C10H16O10Zn", "space_group": "P-1", "property": "band gap", "method": {"name": "HSE06, without phonons or spin–orbit coupling, but for the values that name the coupling", "program": "dft"}, "notes": ["Coordinates of k are in the reciprocal axes of the conventional cell."], "structure": {"cell": {"a": 4.831, "b": 5.537, "c": 11.753, "alpha": 93.95, "beta": 94.43, "gamma": 94.96}, "sites": [["Zn", "1a", 0, 0, 0], ["H", "2i", 0.0392, 0.7013, 0.6462], ["H", "2i", 0.1596, 0.6877, 0.8426], ["H", "2i", 0.2181, 0.362, 0.9251], ["H", "2i", 0.278, 0.727, 0.3897], ["H", "2i", 0.3322, 0.3678, 0.5101], ["H", "2i", 0.3812, 0.9192, 0.8428], ["H", "2i", 0.4484, 0.2875, 0.0196], ["H", "2i", 0.4934, 0.5658, 0.3001], ["C", "2i", 0.0217, 0.8325, 0.5821], ["C", "2i", 0.1891, 0.2057, 0.5063], ["C", "2i", 0.1831, 0.7494, 0.2105], ["C", "2i", 0.2121, 0.038, 0.5891], ["C", "2i", 0.391, 0.7343, 0.3127], ["O", "2i", 0.0366, 0.3913, 0.7951], ["O", "2i", 0.2634, 0.8229, 0.8903], ["O", "2i", 0.2469, 0.9006, 0.1393], ["O", "2i", 0.2531, 0.3177, 1.0047], ["O", "2i", 0.411, 0.0599, 0.6789]], "relaxed_in": "r²SCAN+rVV10", "starting_structure": "a measured one from the Crystallography Open Database"}, "values": {"band_gap_eV": 4.18, "gap_type": "indirect", "valence_top_at": "zone-boundary point k = (0.5, 0, −0.5)", "conduction_bottom_at": "zone-boundary point k = (0, 0, 0.5)", "least_direct_gap_eV": 4.25, "least_direct_gap_at": "zone-boundary point k = (0.5, 0, −0.5)", "band_gap_with_spin_orbit_eV": 4.18}, "ground_state": {"method": "r²SCAN+rVV10", "program": "dft", "energy_above_hull_meV_per_atom": 148, "band_gap_eV": 3.35, "magnetic_order": "none"}, "notes_on_the_results": {"notes": ["Spin–orbit coupling doesn't change the gap in r²SCAN on this structure, and so is taken not to change HSE06's.", "The remaining notes are on the crystal's structure and ground state.", "Its volume ends 7% smaller than in the measured structure from which it began. The calculation leaves out thermal and zero-point expansion."], "on_the_method": {"known_error": "In our tests on crystals other than halides to which it gave 4 to 6 eV, HSE06 missed 14 measured band gaps by 0.4 eV on average, nearly always too narrow, and 28 edges of absorption by as much, either way."}}, "run_times": {"this_property": ["HSE06 single point with band energies (37 atoms, 24 k-points, bands at 5 k-points): 31 s on 16 vCPUs (AMD EPYC).", "r²SCAN single point, 2 runs (37 atoms): 7 s (32 k-points) and 13 s (144 k-points) on 16 vCPUs (AMD EPYC).", "r²SCAN single point with band energies, 2 runs (37 atoms, 32 k-points): 9 s (bands at 45 k-points) and 15 s (bands at 132 k-points) on 16 vCPUs (AMD EPYC).", "r²SCAN+SOC single point with band energies (37 atoms, 32 k-points, with a search for the band edges over many further k-points): 20 s on 16 vCPUs (AMD EPYC).", "Together these used 25 vCPU-minutes.", "Of these, the runs added for a study of the band edges with spin–orbit coupling (methods run: r²SCAN, r²SCAN+SOC) used 17 vCPU-minutes.", "A calculation may also rest on runs that weren't added for it."]}}